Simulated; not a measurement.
{"formula": "MgSc2S4", "space_group": "Fd-3m", "property": "point defect", "of": {"defect": "Cl on S's site"}, "method": {"name": "HSE06 supercell at one k-point, with the atoms held where r²SCAN left them after a search in PBEsol, and corrected for its size", "program": "VASP 6.6.1, with our DFT code for the band gap and the permittivities, and pydefect 0.10.1 for the correction", "known_error": "Twenty donors' levels were 0.13 eV from measured ones on average, but the eight deeper than 0.1 eV were 0.3 off and the worst 1.2."}, "notes": ["Charges from +1 to −1 were calculated, in a supercell of 56 atoms whose images lie 10.7 Å apart. There, at one mean-value k-point, away from Γ, VASP relaxed eight defect structures with PBEsol, and then, with r²SCAN, the best at each charge that the defect held. A relaxation stops, often at its first step in the second functional, once it is predicted to gain under 4 meV more in the first or 8 meV in the second, and that gain is counted. One that runs out of steps may have up to 50 meV left. The size correction (after Kumagai and Oba) uses a static permittivity of 13.9.", "Only the nearest neighbours are listed, so longer bonds may be left out.", "The remaining notes are on the crystal's structure and ground state.", "The gap in r²SCAN is typically 20 to 30% too narrow, by our tests."], "caution": "Some of these results are doubtful; see the notes after them.", "structure": {"origin_choice": 2, "cell": {"a": 10.663}, "sites": [["Mg", "8a", 0.125, 0.125, 0.125], ["Sc", "16d", 0.5, 0.5, 0.5], ["S", "32e", 0.2577, 0.2577, 0.2577]], "relaxed_in": "r²SCAN", "starting_structure": "a measured one from the Crystallography Open Database"}, "values": {"host_band_gap_eV": 2.63, "stable_charges": [1, 0], "transition_levels": [{"charges": "+1/0", "above_valence_band_eV": 2.59, "below_conduction_band_eV": 0.04, "kind": "shallow donor"}]}, "ground_state": {"method": "r²SCAN", "program": "our DFT code", "energy_above_hull_meV_per_atom": 0, "magnetic_order": "none"}, "notes_on_the_results": {"notes": ["VASP then ran HSE06 on two of the defect's structures and on the perfect cell, with the atoms held. Those are the states that were stable in r²SCAN or might become so, and the hybrid hasn't tested any other charge. The valence-band top is the perfect cell's highest level, moved by r²SCAN's step from its k-point to the true top, and the gap of 2.6 eV is HSE06's by our DFT code.", "As the Fermi level rises through the gap, the defect's charge goes from +1 to 0. (+1/0) is shallow: no deeper state of its electron was found, and a hydrogen-like model with a calculated band mass of 0.6 free-electron masses binds it by roughly 0.043 eV. No negative state was found to be stable in the gap.", "Counting from the valence-band top, the study from r²SCAN's energies, in the same gap, has (+1/0) shallow, about 0.043 eV from the conduction-band bottom by a hydrogen-like model.", "At a charge of +1, it has 1 Mg at 2.52 Å and 3 Sc at 2.78 Å, where S had 1 Mg at 2.45 Å and 3 Sc at 2.59 Å.", "In HSE06 some of the charge is in a band at a charge of 0, so that state is left out.", "At a charge of −1 the extra electrons spread widely from each of the search's usual starting structures that settled in PBEsol, whose conduction band lies too low. So four distorted starting structures were relaxed again at a k-point where that band lies 0.46 eV higher. None gave a settled structure with those electrons localised in the gap. A DX centre isn't ruled out.", "These further numbers aren't settled. A state at a charge of 0 isn't counted, since some of the charge is in a band. If it is counted, then by HSE06's own states, at +1 and 0, (+1/0) lies 0.12 eV inside the conduction band. The energy of so spread an electron depends on the cell. At its one k-point, the perfect crystal's lowest empty level lies 0.36 eV above the conduction-band bottom, and the electron gains up to 0.11 eV by exchange with itself.", "A shallow level's depth isn't the hybrid's own, since the model takes its mass and permittivity from the study in r²SCAN. HSE06 often makes so wide a gap too narrow, by a few tenths of an eV or, in the widest, by over 2 eV, so levels may lie further from one edge or both than is given, and one just inside the true gap may be missed."]}, "run_times": {"this_property": ["Our DFT code, r²SCAN single point (14 atoms, 3×3×3 k-mesh): 5 s on 4 vCPUs (AMD EPYC).", "Our DFT code, HSE06 single point (14 atoms, 3×3×3 k-mesh): 14 s on 16 vCPUs (AMD EPYC).", "Our DFT code, r²SCAN single point with band energies (14 atoms, 4×4×4 k-mesh, bands at 4 k-points): 10 s on 4 vCPUs (AMD EPYC).", "Our DFT code, r²SCAN DFPT Γ-point phonons, permittivity and Born charges with their ground state (14 atoms, 4×4×4 k-mesh, further k-points of its own for the field's response): 40 s on 16 vCPUs (AMD EPYC).", "pydefect, finite-size charge corrections, 8 runs: 2 to 3 s each on 4 vCPUs (AMD EPYC), summing to 20 s.", "Its runs, timed or not, include those on the perfect crystal, and the semilocal search for the defect's structures."]}}